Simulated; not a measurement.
{"material": "amorphous Hf₄₂Ti₃₁Al₁₅Zr₁₂ oxide", "nominal_atomic_percent": {"Al": 5.13, "Hf": 14.36, "O": 65.81, "Ti": 10.6, "Zr": 4.1}, "how_its_cells_were_made": "The learned potential PET-MAD-S 1.6 cooled 6 melts of about 100 atoms (starting temperature 3900 to 4400 K) at 85 to 97 K/ps, with its pressure corrected to DFT's, to 45% of their starting temperature, and then to 300 K in a few ps. VASP, in r²SCAN+rVV10 without spin, then relaxed each glass's atoms and volume at 0 K. Springs kept the hot anions from pairing. So fast a quench leaves more disorder than a real glass has, and the composition may really crystallise or unmix.", "cell": "Number 6 of 6. One cell's values scatter about the glass's.", "atoms_in_the_cell": {"Al": 4, "Hf": 14, "O": 66, "Ti": 11, "Zr": 5}, "structure": {"method": "A learned potential's quench, last relaxed in r²SCAN+rVV10 by our DFT code.", "cubic_cell_side_angstrom": 10.748, "positions_angstrom": {"Al": [[3.74, 0.03, 10.15], [8.14, 6.61, 10.69], [2.84, 1.87, 1.15], [6.16, 8.9, 7.18]], "Hf": [[0.19, 4.15, 0.43], [0.03, 7.16, 1.34], [8.18, 9.26, 10.05], [8.89, 1.35, 0.86], [5.2, 6.19, 3.74], [7.81, 4.25, 1.68], [7.81, 0.51, 4.97], [9.97, 2.21, 8.59], [0.07, 2.0, 3.38], [6.52, 8.81, 2.27], [2.85, 3.41, 9.12], [5.86, 2.99, 3.97], [1.61, 5.51, 3.88], [3.27, 9.09, 1.85]], "O": [[9.31, 9.17, 8.28], [3.32, 10.64, 5.94], [5.14, 10.27, 2.15], [7.87, 4.08, 3.66], [7.42, 9.54, 3.88], [7.06, 7.94, 0.54], [3.41, 5.21, 3.01], [8.69, 0.6, 9.67], [6.73, 1.29, 3.42], [4.1, 7.02, 5.19], [10.37, 3.34, 6.96], [1.44, 7.36, 4.42], [5.79, 5.67, 7.96], [9.21, 5.55, 0.93], [7.02, 2.58, 5.65], [4.51, 2.36, 1.75], [1.75, 7.99, 1.51], [4.51, 8.33, 7.36], [1.11, 9.61, 6.54], [0.26, 3.98, 4.54], [3.13, 1.72, 10.04], [1.35, 1.62, 5.21], [9.72, 7.77, 2.9], [3.98, 8.93, 10.49], [7.61, 10.45, 1.08], [5.48, 4.71, 5.27], [3.07, 10.28, 8.57], [7.22, 2.42, 1.16], [4.72, 7.86, 2.65], [9.3, 9.73, 5.44], [4.2, 2.08, 4.58], [9.8, 3.12, 1.96], [4.41, 6.07, 0.74], [0.71, 5.36, 2.11], [8.76, 0.98, 7.13], [2.33, 3.66, 0.77], [2.24, 7.2, 7.06], [6.65, 9.6, 8.76], [0.36, 0.63, 8.15], [2.3, 2.24, 7.43], [4.17, 3.83, 7.57], [2.53, 4.66, 5.51], [5.77, 4.51, 2.45], [6.91, 5.29, 0.07], [10.18, 0.59, 2.14], [9.26, 3.05, 10.31], [9.03, 6.04, 5.36], [3.64, 6.38, 9.05], [7.87, 7.05, 9.01], [1.8, 4.8, 7.86], [6.51, 10.56, 6.48], [2.74, 9.84, 3.69], [6.51, 2.19, 8.38], [2.8, 0.09, 0.97], [10.13, 6.55, 7.68], [9.31, 1.86, 4.66], [9.52, 7.97, 0.01], [5.41, 0.6, 10.44], [7.02, 7.04, 3.42], [2.02, 1.82, 2.76], [0.59, 5.82, 10.21], [4.62, 4.0, 10.18], [7.33, 7.78, 6.42], [1.5, 8.09, 9.26], [8.05, 4.56, 7.2], [0.82, 3.01, 9.56]], "Ti": [[2.88, 0.92, 4.35], [7.21, 0.61, 8.1], [5.29, 5.63, 9.87], [5.85, 1.01, 1.33], [1.39, 3.43, 6.27], [0.97, 6.49, 8.46], [2.12, 0.36, 7.29], [10.09, 10.11, 7.08], [4.06, 4.46, 1.38], [8.31, 6.44, 7.36], [3.27, 8.26, 8.93]], "Zr": [[3.8, 5.83, 6.94], [6.12, 3.74, 7.15], [8.64, 7.89, 4.51], [2.64, 8.56, 5.49], [8.96, 3.97, 5.37]]}}, "density": {"method": "The volume that VASP's r²SCAN+rVV10 gave after the learned potential's quench.", "known_error": "It was 4% from the measured density (root mean square) in 45 oxide glasses and dense films.", "g_per_cm3": 6.21}, "thermal_conductivity": {"method": "Calculated by the harmonic theory of Allen and Feldman, in r²SCAN+rVV10 without spin, by our plane-wave PAW DFT code. That relaxed the cell's atoms again at its volume, to 0.003 eV/Å, and found its force constants by perturbation theory, at 500 eV and Γ. They were interpolated to 4×4×4 wavevectors, with the long-ranged forces of the Born charges. A mode's diffusivity sums its couplings to the others by the heat flux, and we gave that sum's delta function a Gaussian's standard deviation of 1.2 meV, which is four spacings of the lower half of the modes. The modes have Bose–Einstein statistics, and the structure is frozen at every temperature. Anharmonicity, the long free paths of sound waves, any electrons' heat and a film's interfaces are left out.", "known_error": "It usually reads low, and it failed its check on films. For about 55 bulk oxide glasses at room temperature, it gave a median 0.8 of the measured value, and 0.65 to 1.1 for eight in ten. About a quarter of those were measured as diffusivities, which we multiplied by our own heat capacities. For 19 oxide and nitride films the median was 0.8 too, but that range was 0.5 to 1.6, and it predicted the changes between one laboratory's films no better than assuming none. In–Zn and In–Ga–Zn oxides read 0.45 to 0.75, and no oxide of Hf or Zr could be checked. Other temperatures are nearly unchecked, and the cold values can be much lower still, as Si₃N₄'s was at 100 K.", "at_300_k_w_per_m_k": 0.874, "along_x_y_and_z_at_300_k_w_per_m_k": [0.808, 0.918, 0.895], "by_temperature_w_per_m_k": {"100 K": 0.404, "150 K": 0.577, "200 K": 0.708, "250 K": 0.804, "300 K": 0.874, "400 K": 0.964, "500 K": 1.01, "600 K": 1.05}}, "dielectric_response": {"method": "Perturbation theory in r²SCAN+rVV10 by our DFT code, on a shifted 2×2×2 mesh, with the ions' part from the harmonic modes at Γ. One soft mode can dominate that part in a cell.", "known_error": "These weren't themselves checked against measurements. In 356 oxide cells both constants were a median 2% above those of a method in VASP, whose static constant erred by about 25% against measured oxides. That one was 1.6 to 1.8 times too high for five of nine films with much La or Zr, and only 0.4 to 0.6 of the four highest measured constants, those of Nb₂O₅, SrTa₂O₆, LaLuO₃ and a bismuth borate.", "electronic_dielectric_constant": 4.38, "static_dielectric_constant": 18.2, "mean_born_charges_e": {"Al": 3.12, "Hf": 5.05, "O": -2.43, "Ti": 4.68, "Zr": 5.21}}, "run_times": ["r²SCAN+rVV10 relaxation, perturbation theory with a field and Allen–Feldman sums in our DFT code (100 atoms): 708 s on 16 vCPUs (AMD EPYC)."]}